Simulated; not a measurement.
{"formula": "NbWIr6", "space_group": "P-6m2", "property": "plasma frequency and Fermi velocity", "method": {"name": "r²SCAN", "program": "The DFT code and BoltzTraP2 26.3.1", "known_error": "In our tests on 28 metals, its plasma frequencies missed the measured ones by 13% in the median and were mostly too high, most of all in the magnets Fe and FeSn, at 1.7 and 2.6 times the measured."}, "notes": ["BoltzTraP2 interpolated the bands from 2268 irreducible k-points. The sums over the Fermi surface are at 300 K, without spin–orbit coupling. The plasma frequency is Drude's, unscreened. All electrons are taken to have one mean free path λ, which isn't calculated. Correlations that make electrons heavier are left out."], "values": {"plasma_frequency_eV": 4.79, "rms_fermi_velocity_1e5_m_per_s": 5.53, "resistivity_times_mean_free_path_1e-16_ohm_m2": 12.8, "lowest_plasma_frequency_eV": 4.46, "highest_plasma_frequency_eV": 5.38, "resistivity_times_mean_free_path_along_best_axis_1e-16_ohm_m2": 10.3, "resistivity_times_mean_free_path_along_worst_axis_1e-16_ohm_m2": 14.5}, "structure": {"cell": {"a": 5.53, "c": 4.418}, "sites": [["Nb", "1a", 0, 0, 0], ["W", "1d", "1/3", "2/3", 0.5], ["Ir", "3j", 0.5, 0.5, 0], ["Ir", "3k", 0.8303, 0.1697, 0.5]], "relaxed_in": "r²SCAN", "starting_structure": "a calculated one from the Open Quantum Materials Database"}, "ground_state": {"method": "r²SCAN", "program": "dft", "energy_above_hull_meV_per_atom": 0, "magnetic_order": "none"}, "notes_on_the_results": {"notes": ["The plasma frequency is 4.46 eV in the ab plane and 5.38 along c, with a root mean square of 4.79. On their own k-mesh, these sums have 0.42 states per eV and atom at the Fermi level.", "The resistivity times λ is 14.5 × 10⁻¹⁶ Ω m² in the ab plane and 10.3 along c, with a harmonic mean of 12.8."]}, "run_times": {"this_property": ["r²SCAN single point with band energies, 2 runs (8 atoms, 441 k-points): 20 s (bands at 72 k-points) and 26 s (bands at 152 k-points) on 4 vCPUs (AMD EPYC).", "r²SCAN single point with band energies, 8 runs (8 atoms, 441 k-points): from 15 s (bands at 320 k-points) to 31 s (bands at 1,134 k-points) on 16 vCPUs (AMD EPYC), summing to 2.6 min.", "BoltzTraP2, band interpolation and Boltzmann transport, 5 runs (8 atoms, 7 bands): from 10 s (72 irreducible k-points) to 72 s (2,268 irreducible k-points) on 4 vCPUs (AMD EPYC), summing to 2.0 min.", "Together these used 53 vCPU-minutes."]}}